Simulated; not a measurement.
{"material": "amorphous Si₈₁N₁₉ at 2.413 g/cm³", "family": "covalent amorphous films", "design": {"base": "Si", "second": "N", "second_percent": 19, "third": null, "third_percent": 0, "fourth": null, "fourth_percent": 0, "packing": 97}, "nominal_atomic_percent": {"N": 19.0, "Si": 81.0}, "method": "One cell of this glass, which learned potentials quenched from the melt and DFT then relaxed. One cell's values scatter about the glass's. Springs hindered gas molecules from forming while it was hot, and where there is Si they also hinder any O from bonding to C or H. The density is an input. So fast a quench leaves far more dangling bonds than a real film has, and the composition may really crystallise or unmix. VASP then calculated the cells in r²SCAN+rVV10 at one k-point, without spin. A cell counts as relaxed if no force is over 0.15 eV/Å. A learned potential proposes how the ions follow a strain or a field, and directions in which it slides are pinned. That can leave one cell's modulus a fifth too high. The moduli are Voigt's averages, an upper bound. Neighbours are counted within 0.4 Å of the sum of their covalent radii but not across four-membered rings, and their means are over the atoms other than hydrogen. The mean bond length averages each kind of bond's median, and leaves out bonds to hydrogen. The formation energy is from the elements' crystals and molecules, whose runs had their own cutoff and k-meshes, with no correction. The electrons' responses are plain r²SCAN's. The spectrum is of independent electrons on a finer mesh, with the empty bands raised by HSE06's shift. The index is at 633 nm, from ε∞ in a finite field, with that spectrum's dispersion. A defect's absorption can pull a cell's index below √ε∞.", "check_against_measurements": {"summary": "Against measurements on deposited films, at their measured densities, this method's mean error, and its root-mean-square error in a change, were: Young's modulus 15% high and 31% (9 cases, and 4 with no value); index 31% high and 76% (10 cases, and 7 with no value); dielectric constant κ 4% low and 23% (13 cases, and 1 with no value). Over amorphous materials of all sorts, they were 1% high and 2% for 50 bond lengths, and 1% high and 13% for 53 coordination numbers. The index did no better than predicting no change. No formation energy or thermal conductivity was compared.", "properties": {"Young's modulus": {"bar": "missed, with an error in a change of 31%, against a bar of 22% and 143% for predicting no change", "least_change_taken_as_resolved": "37%"}, "dielectric constant κ": {"bar": "missed, with an error in a change of 23%, against a bar of 15% and 40% for predicting no change", "least_change_taken_as_resolved": "27%"}, "mean bond length": {"bar": "missed, with an error in a change of 2.7% among films, against a bar of 2% and 22% for predicting no change", "least_change_taken_as_resolved": "4%"}, "mean coordination number": {"bar": "missed, with an error in a change of 13% (15% among films), against a bar of 10% and 69% for predicting no change", "least_change_taken_as_resolved": "17%"}}, "failed": {"refractive index": "an error in a change of 76%, against a bar of 3.5% and 18% for predicting no change"}}, "atoms_in_the_cell": {"N": 18, "Si": 79}, "density_g_per_cm3": 2.413, "youngs_modulus_gpa": 136.115, "mean_coordination": 3.794, "mean_bond_length_angstrom": 2.198, "formation_energy_ev_per_atom": -0.092, "pressure_gpa": -2.383, "bulk_modulus_gpa": 78.418, "shear_modulus_gpa": 56.213, "failures": [], "structure_from_the_learned_potential": {"cubic_cell_side_angstrom": 11.936, "positions_angstrom": {"N": [[9.25, 4.231, 4.595], [3.722, 4.184, 0.745], [2.702, 2.748, 2.96], [11.158, 9.905, 6.724], [4.976, 1.752, 1.563], [1.663, 5.257, 2.21], [8.29, 6.882, 4.071], [1.956, 1.913, 5.521], [6.268, 4.238, 1.743], [6.95, 0.797, 9.793], [10.746, 11.028, 4.149], [5.764, 2.938, 11.11], [4.156, 4.953, 3.565], [10.407, 1.651, 5.033], [0.157, 3.613, 4.078], [3.42, 0.531, 11.498], [0.644, 0.944, 3.298], [6.412, 3.884, 4.723]], "Si": [[5.843, 10.315, 11.87], [6.385, 8.828, 1.802], [7.238, 11.018, 10.048], [0.079, 10.52, 5.316], [9.739, 7.734, 11.829], [0.559, 5.236, 3.547], [9.55, 10.778, 9.818], [9.579, 10.002, 3.319], [5.185, 3.286, 0.749], [0.324, 0.63, 8.221], [0.804, 2.851, 8.816], [3.247, 0.222, 9.769], [3.231, 2.946, 6.212], [1.917, 8.475, 0.555], [4.162, 1.707, 3.124], [10.009, 1.546, 1.59], [5.677, 0.611, 6.338], [4.562, 0.19, 0.817], [3.725, 9.687, 4.625], [5.867, 4.89, 3.341], [6.222, 9.51, 8.635], [3.696, 11.37, 2.901], [9.346, 4.178, 8.735], [8.81, 3.673, 11.096], [9.3, 0.782, 6.127], [1.561, 6.552, 5.134], [4.379, 8.476, 11.116], [7.86, 4.11, 5.681], [10.294, 8.571, 9.752], [4.452, 6.417, 6.915], [11.366, 4.263, 7.441], [8.883, 7.865, 7.762], [7.249, 9.27, 6.569], [10.909, 0.742, 3.632], [10.5, 9.573, 1.224], [10.415, 11.279, 7.623], [7.446, 11.353, 5.339], [5.199, 3.409, 9.482], [4.016, 10.288, 8.509], [3.692, 11.218, 6.41], [0.73, 9.571, 2.162], [7.435, 10.863, 2.938], [7.993, 5.665, 7.546], [6.616, 7.146, 3.667], [1.01, 11.43, 10.107], [0.445, 6.442, 7.162], [5.898, 5.614, 8.621], [1.489, 11.817, 2.191], [9.023, 5.424, 3.309], [10.026, 11.607, 0.095], [6.429, 1.659, 8.346], [5.28, 2.514, 5.032], [11.03, 5.884, 0.554], [3.466, 5.155, 5.21], [7.745, 5.001, 1.137], [7.955, 0.524, 1.08], [7.464, 7.258, 0.213], [4.064, 7.875, 1.422], [1.593, 0.34, 6.251], [6.228, 7.508, 10.053], [3.165, 2.49, 8.593], [0.768, 9.105, 10.376], [0.921, 2.986, 11.171], [5.44, 8.141, 5.462], [10.892, 6.568, 2.759], [1.495, 8.837, 4.337], [2.762, 8.519, 9.348], [8.337, 2.522, 7.359], [10.775, 8.178, 6.52], [1.7, 0.813, 11.902], [10.799, 3.458, 0.33], [10.701, 3.381, 5.138], [1.398, 6.162, 0.708], [2.537, 6.425, 8.382], [3.073, 4.328, 2.341], [7.215, 1.892, 11.128], [9.734, 7.89, 4.299], [2.643, 4.674, 11.337], [1.367, 2.348, 3.954]]}}, "structure_relaxed_by_dft": {"cubic_cell_side_angstrom": 11.936, "positions_angstrom": {"N": [[9.272, 4.242, 4.624], [3.711, 4.219, 0.705], [2.719, 2.773, 2.971], [11.178, 9.892, 6.739], [4.924, 1.768, 1.533], [1.664, 5.268, 2.211], [8.302, 6.868, 4.064], [1.961, 1.924, 5.53], [6.25, 4.234, 1.73], [6.876, 0.732, 9.836], [10.779, 11.049, 4.167], [5.77, 2.944, 11.093], [4.168, 4.961, 3.557], [10.425, 1.663, 5.055], [0.177, 3.647, 4.105], [3.41, 0.509, 11.471], [0.653, 0.978, 3.295], [6.443, 3.873, 4.705]], "Si": [[5.741, 10.235, 11.891], [6.454, 8.818, 1.847], [7.216, 10.953, 10.082], [0.107, 10.529, 5.336], [9.732, 7.759, 11.843], [0.58, 5.268, 3.572], [9.517, 10.794, 9.811], [9.603, 10.008, 3.351], [5.164, 3.294, 0.72], [0.293, 0.619, 8.207], [0.803, 2.827, 8.811], [3.247, 0.211, 9.732], [3.242, 2.957, 6.207], [1.837, 8.502, 0.557], [4.167, 1.721, 3.122], [10.038, 1.553, 1.594], [5.688, 0.61, 6.325], [4.533, 0.19, 0.811], [3.738, 9.703, 4.626], [5.885, 4.887, 3.336], [6.22, 9.485, 8.619], [3.672, 11.388, 2.907], [9.34, 4.131, 8.743], [8.81, 3.634, 11.105], [9.309, 0.783, 6.14], [1.597, 6.574, 5.158], [4.369, 8.437, 11.001], [7.872, 4.112, 5.703], [10.259, 8.588, 9.753], [4.459, 6.379, 6.934], [11.368, 4.239, 7.448], [8.895, 7.844, 7.725], [7.27, 9.28, 6.568], [10.923, 0.763, 3.644], [10.491, 9.608, 1.235], [10.385, 11.258, 7.619], [7.46, 11.364, 5.339], [5.228, 3.381, 9.448], [4.027, 10.291, 8.48], [3.695, 11.24, 6.388], [0.71, 9.596, 2.194], [7.474, 10.882, 2.944], [8.015, 5.646, 7.553], [6.623, 7.142, 3.704], [1.006, 11.442, 10.084], [0.462, 6.412, 7.178], [5.929, 5.58, 8.617], [1.483, 11.837, 2.187], [9.017, 5.4, 3.306], [10.004, 11.621, 0.09], [6.414, 1.602, 8.357], [5.301, 2.519, 5.022], [11.029, 5.917, 0.547], [3.476, 5.148, 5.211], [7.729, 4.988, 1.13], [7.976, 0.555, 1.103], [7.464, 7.263, 0.223], [4.037, 7.981, 1.304], [1.595, 0.343, 6.25], [6.24, 7.473, 10.025], [3.172, 2.466, 8.589], [0.74, 9.136, 10.358], [0.917, 2.965, 11.166], [5.435, 8.134, 5.487], [10.887, 6.544, 2.765], [1.516, 8.852, 4.351], [2.725, 8.552, 9.313], [8.311, 2.489, 7.376], [10.804, 8.155, 6.506], [1.689, 0.803, 11.897], [10.817, 3.483, 0.34], [10.723, 3.39, 5.166], [1.383, 6.201, 0.728], [2.559, 6.404, 8.454], [3.078, 4.343, 2.328], [7.199, 1.861, 11.138], [9.752, 7.881, 4.287], [2.573, 4.712, 11.332], [1.38, 2.374, 3.964]]}}, "run_times": ["melt and quenches on learned NEPs in LAMMPS, and an anneal on PET-MAD-S 1.6, 6 runs (97 to 104 atoms): 3,453 to 4,203 s each on 4 vCPUs (AMD EPYC).", "r²SCAN+rVV10 relaxation in VASP, 6 runs (97 to 104 atoms): 457 to 1,343 s each on 16 vCPUs (AMD EPYC).", "r²SCAN response to a field in VASP, 2 runs (103 to 104 atoms): 2,621 to 5,636 s each on 16 vCPUs (AMD EPYC).", "r²SCAN+rVV10 force constants in VASP, 2 runs (103 to 104 atoms): 867 to 957 s each on 16 vCPUs (AMD EPYC).", "r²SCAN+rVV10 elastic constants in VASP, 6 runs (97 to 104 atoms): 906 to 2,067 s each on 16 vCPUs (AMD EPYC, Intel Xeon).", "HSE06 levels in VASP, 4 runs (97 to 104 atoms): 115 to 143 s each on 16 vCPUs (AMD EPYC).", "r²SCAN optical spectrum in VASP, 4 runs (97 to 104 atoms): 624 to 806 s each on 16 vCPUs (AMD EPYC).", "r²SCAN response to a field in VASP, with no result, 2 runs: 86 to 274 s each on 16 vCPUs (AMD EPYC)."]}